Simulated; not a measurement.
{"formula": "SrP5", "space_group": "Pnma", "property": "orbital make-up of the electronic states", "method": {"name": "r²SCAN, with Löwdin's projections of the states", "program": "our DFT code", "known_error": "In our tests on 61 crystals, our DFT code and VASP agreed within 0.05 eV on a centre and 1 point on a share nine times in ten, but another choice of orbitals often changes a share by 10 to 60% of itself, and typically moves a centre by 0.1 eV, or by 0.3 for an early metal's d and 0.7 for a metal's p."}, "notes": ["Our DFT code projects the states on free atoms' orbitals, made orthogonal by Löwdin's method, and our own script averages over energy, so counts and shares are approximate.", "A shell's centre is the mean energy of the middle 80% of its filled states, over all its element's atoms, and its marks are the means around their 10% and 90% points. Its count includes its share of the bonds, so a formally empty shell has one too.", "Energies are from the Fermi level, and states are counted down to −17 eV. A shell may have gaps between its marks, so its centre is a mean and needn't be a level. Weight in a distant band can pull a mark far out, and the centre too.", "Densities of states are of both spins, and are converged to about 5%, except beside narrow peaks and in dips. Those at the Fermi level are averaged over about 0.1 eV, so beside a steep edge they take in its tail.", "The rest of the states lies in shells that aren't named, such as most elements' outer s, or in no orbital, as between the atoms. Most metals' empty p shells aren't projected on, so their neighbours' counts and shares take in part of that weight.", "The empty d shell of Sr is projected on for the shares, and not for the counts.", "The d shell of Sr is wide enough to take in part of the neighbours' states, so its weight at the Fermi level can be too high."], "caution": "The crystal's structure or ground state is in some doubt; see the notes after the results.", "structure": {"cell": {"a": 12.58, "b": 6.474, "c": 6.372}, "sites": [["Sr", "4c", 0.0916, 0.25, 0.0638], ["P", "4c", 0.1925, 0.25, 0.5153], ["P", "4c", 0.3361, 0.25, 0.9749], ["P", "4c", 0.3592, 0.25, 0.6343], ["P", "8d", 0.0718, 0.007, 0.6098]], "relaxed_in": "r²SCAN", "starting_structure": "a calculated one from the Open Quantum Materials Database"}, "values": {"filled_shells": {"P 3p": {"electrons_per_atom": 3.6, "centre_eV": -4.71, "lower_mark_eV": -10.5, "upper_mark_eV": -1.7}}, "states_at_the_fermi_level_per_eV_per_atom": 0.078, "mean_states_per_eV_per_atom_in_ranges_from_the_fermi_level": {"−1.5 to 0 eV": 0.16, "−0.3 to 0 eV": 0.16, "0 to 0.3 eV": 0.12, "0 to 1.5 eV": 0.32}, "shares_at_the_fermi_level_percent": {"P 3p": 66, "Sr 4d": 9, "the rest": 25}, "states_at_the_fermi_level_per_eV_per_atom_of_its_element": {"Sr 4d": 0.042, "P 3p": 0.062}}, "ground_state": {"method": "r²SCAN", "program": "our DFT code", "energy_above_hull_meV_per_atom": 104, "magnetic_order": "none"}, "notes_on_the_results": {"notes": ["Within 1.5 eV of the Fermi level the density of states, per eV and atom and averaged over about 0.1 eV, is highest (0.55) at +0.85 eV. It stays above half of that from +0.38 to +1.08 eV. Within 1.5 eV of the Fermi level it is lowest (0.026) at −1.00 eV.", "The remaining notes are on the crystal's structure and ground state.", "Another structure of this formula, one built by analogy with a form of YbP₅, in space group P2_1, lies 48 meV per atom below the crystal."]}, "run_times": {"this_property": ["Our DFT code, r²SCAN single point with density of states, 2 runs (24 atoms, 108 k-points, 660-point k-mesh for the density of states): 66 to 70 s each on 16 vCPUs (Intel Xeon).", "Of these, the runs added for the analysis of the shells (methods run: r²SCAN) used 18 vCPU-minutes.", "Of these, the runs added for the analysis of the Fermi level (methods run: r²SCAN) used 19 vCPU-minutes.", "A calculation may also rest on runs that weren't added for it."]}}